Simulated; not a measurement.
{"formula": "PdPt5Sb2", "space_group": "Pbam", "property": "Mössbauer parameters", "of": {"nucleus": "121Sb"}, "method": {"name": "r²SCAN", "program": "dft", "known_error": "In our tests its isomer shifts missed 16 measured ones by 0.5 mm/s on average, and its quadrupole couplings missed 83 measured ones of various elements, three of them Sb's, by 10% in the median."}, "notes": ["The parameters are for atoms at rest. Velocities are for the γ ray of 37.13 keV. The coupling is eQVzz, for the ground level's tabulated quadrupole moment Q of −543 mb (Stone, IAEA, INDC(NDS)-0833, 2021).", "The isomer shift is against InSb, from the density at the nucleus by a straight line that is fitted to the measured shifts of 16 sites. In our tests that line put InSb itself at +0.47 mm/s, and not at zero. How well it ranks similar crystals hasn't been tested.", "Spin–orbit coupling is left out, which can move the gradients at and beside Pt and Sb. In our tests it moved some heavy elements' by next to nothing, and Bi's in Bi₂Se₃ by over half."], "values": {"sites": {"Sb": {"isomer_shift_mm_per_s": 0.78, "quadrupole_coupling_mm_per_s": 3.1, "Vzz_1e21_V_per_m2": -7.08, "asymmetry": 0.56, "Vzz_axis": "at 30° to its shortest bond (to Pt)"}}}, "structure": {"cell": {"a": 5.427, "b": 13.879, "c": 3.64}, "sites": [["Pd", "2a", 0, 0, 0], ["Pt", "2c", 0, 0.5, 0], ["Pt", "4g", 0.0598, 0.2662, 0], ["Pt", "4h", 0.2286, 0.1312, 0.5], ["Sb", "4h", 0.2451, 0.3843, 0.5]], "relaxed_in": "r²SCAN", "starting_structure": "a calculated one from the Alexandria database"}, "ground_state": {"method": "r²SCAN", "program": "dft", "energy_above_hull_meV_per_atom": 101, "magnetic_order": "none"}, "notes_on_the_results": {"notes": ["By Löwdin's projections, Sb's valence shell holds 1.64 s and 3.14 p electrons, of which the p orbital along the axis of Vzz holds 1.07 electrons, and the two across it 1.03 each on average. These counts move charge from anions to cations, so they compare only between sites with like neighbours, and to about 0.03 electron. In our tests an imbalance of under 0.2 electron followed the gradient poorly. In a few test crystals an s electron was worth about −19 mm/s of shift, and a p electron +1."]}, "run_times": {"this_property": ["r²SCAN single point with electric field gradients, 2 runs (16 atoms): 15 s (648 k-points) and 21 s (330 k-points) on 16 vCPUs.", "r²SCAN single point (16 atoms, 330 k-points): 52 s on 16 vCPUs (Intel Xeon).", "Together these used 23 vCPU-minutes."]}}